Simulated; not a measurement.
{"formula": "RbVOF3", "space_group": "Pbam", "property": "electronic permittivity and Born charges", "method": {"name": "HSE06 perturbation theory, with the ions held, on the structure from r²SCAN+U (U = 1 eV on V), in its magnetic order and averaged over that order's domains", "program": "dft", "known_error": "In our tests of HSE06 on 15 magnetic insulators, beside four in which it gave no value or didn't finish, the electronic permittivity was typically 6% from the measured one, and no crystal's mean error was much over 10%, except in two compounds of Eu, whose values were 20 and 51% too high."}, "notes": ["The indices and the reflectance, at normal incidence, hold well below the gap and above the vibrations, and the polarisability is by Clausius and Mossotti's relation. A single permittivity is a mean over directions, and the single index and the reflectance follow from the mean electronic permittivity. The principal indices are listed lowest first, and the birefringence is their spread.", "Tensors have x along a and y in the plane of a and b, and a Born tensor is that of the atom at its site's listed position, with a row for each direction of the field. An element's sites are numbered in the structure's order.", "The structure's stability wasn't tested in HSE06.", "The remaining notes are on the crystal's structure and ground state.", "In our tests on five chlorides and bromides, the gap in r²SCAN with a U was up to 1.5 eV too narrow. We have tested no fluoride, whose gap may be several eV too narrow.", "r²SCAN+U can choose the wrong magnetic order, or give one to a crystal that really has none.", "A U can give moments to a compound with one d electron that really has none, as it does the metal SrVO₃, and VO₂, whose ions really pair."], "values": {"electronic_permittivity": 2.28, "refractive_index": 1.51, "principal_refractive_indices": [1.484, 1.491, 1.555], "birefringence": 0.07, "reflectance_below_the_gap": 0.041, "electronic_polarisability_Å3_per_formula_unit": 6.92, "electronic_permittivity_tensor": [[2.42, 0, 0], [0, 2.2, 0], [0, 0, 2.22]], "born_charges_e": [{"site": "Rb", "mean": 1.3, "tensor": [[1.36, -0.08, 0], [-0.14, 1.25, 0], [0, 0, 1.28]]}, {"site": "V", "mean": 3.43, "tensor": [[3.53, -0.06, 0], [-0.36, 3.21, 0], [0, 0, 3.56]]}, {"site": "O", "mean": -1.26, "tensor": [[-2.17, -0.33, 0], [-0.4, -0.77, 0], [0, 0, -0.83]]}, {"site": "F1", "mean": -1.18, "tensor": [[-0.57, -0.01, 0], [0.04, -0.51, 0], [0, 0, -2.46]]}, {"site": "F2", "mean": -1.11, "tensor": [[-0.98, -0.54, 0], [-0.29, -1.53, 0], [0, 0, -0.82]]}, {"site": "F3", "mean": -1.18, "tensor": [[-1.17, 0.23, 0], [0.23, -1.65, 0], [0, 0, -0.73]]}]}, "structure": {"cell": {"a": 6.746, "b": 14.847, "c": 3.87}, "sites": [["Rb", "4g", 0.193, 0.1682, 0], ["V", "4h", 0.1569, 0.4127, 0.5], ["O", "4h", 0.1114, 0.891, 0.5], ["F", "4g", 0.1101, 0.4145, 0], ["F", "4h", 0.0325, 0.2985, 0.5], ["F", "4h", 0.1553, 0.5438, 0.5]], "relaxed_in": "r²SCAN+U (U = 1 eV on V)", "starting_structure": "a calculated one from the Materials Project"}, "ground_state": {"method": "r²SCAN+U", "program": "dft", "energy_above_hull_meV_per_atom": 3, "magnetic_order": "antiferromagnetic"}, "run_times": {"this_property": ["HSE06 single point (48 atoms, 12 k-points, spin-polarised): 26 min on 16 vCPUs (AMD EPYC).", "HSE06 DFPT permittivity and Born charges with their ground state (48 atoms, 12 k-points, further k-points of its own for the field's response, spin-polarised): 14 min on 32 vCPUs (AMD EPYC).", "Together these used 14 vCPU-hours."]}}